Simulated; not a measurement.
{"property": "capture of carriers at a defect's level", "host": "diamond", "formula": "C", "space_group": "Fd-3m", "defect": "an interstitial C next to an interstitial H", "symbol": "C_i–H_i", "level": "(+1/0)", "series": ["Capture at the levels of C_i–H_i in diamond", "Capture at the (+1/0) level of C_i in diamond, alone and with a neighbouring defect", "Capture at the (+1/0) level of H_i in diamond, alone and with a neighbouring defect"], "method": "Every value is calculated by DFT, and not measured, in our plane-wave PAW DFT code. Each is under its method's name: the screened hybrid HSE06; DD-r²SCAN, which is r²SCAN with a share of 1/ε∞ = 0.173 of unscreened exact exchange; the middle-range hybrid HISS; or plain r²SCAN, whose gap is too narrow. The cell has 216 sites, on r²SCAN's lattice, with a shifted 2×2×2 k-mesh and smooth cutoffs centred on 480 eV (HSE06 and HISS) and 510 eV (DD-r²SCAN and r²SCAN). Each charge's start came from a search of many sites, shapes and spins in r²SCAN and HSE06, on an earlier build. HSE06 relaxed those starts. To find two states that a downhill path joins, one charge's structure is then given the other charge and relaxed. Each method relaxed both states at those spins, and followed each along the line through the minima, with closed shells kept unpolarised. Lower electronic states were searched for at both minima's structures, and not at the other points. The points take a looser SCF tolerance than the default, which moved a test's energy by under 0.2 meV. Where the carrier leaves its orbital on the defect, the difference of the two curves is extended as a straight line. Levels have Kumagai and Oba's correction (Phys. Rev. B 89, 195205), and count from that method's own band edges. Cross-sections follow Alkauskas, Yan and Van de Walle (Phys. Rev. B 90, 075202), on each method's anharmonic curves. All take HSE06's electron–phonon coupling with the bands within 26 meV of the edge, uncorrected for the cell's charge, and a point charge's Sommerfeld factor at HSE06's harmonic mean mass. That analysis is by our own code. There is no spin–orbit coupling, dispersion term, vibrational entropy or narrowing of the gap by vibrations.", "lab_check": {"result": "This kind missed most of the marks that were set before it was compared with measurements. Only its levels passed. The figures are HSE06's, mostly for Si, Ge and GaN, and no gate oxide or silicon nitride was checked.", "levels": "Passed in HSE06 and DD-r²SCAN, and missed in the other two. 55 of 57 were found, and missed by 0.13 eV on average (10% of the gap), and by up to 0.67. DD-r²SCAN's missed by 0.13, HISS's by 0.18 and r²SCAN's by 0.28. Differences within a host missed by 0.14 eV, which is 90% of their mean size, though those over 0.2 eV had the right sign in 93% of pairs. The only three in oxides (Ga₂O₃ and ZnO) were all about 0.4 eV too shallow (34 to 71% of their depth). HSE06's gaps of GaN and AlN are 8% too narrow, and the other hybrids' 5 to 16% too wide. Oxides' gaps may be further off.", "relaxation_energies": "Missed. 20 were too large by 0.17 eV on average (53% of the measured mean), as an offset and not a factor, and the other hybrids' were larger still. In GaN about 0.07 eV of that comes from how the measured ones are defined. Changes within a host were good to 28%, and those over 0.1 eV had the right sign in 96% of pairs. Ten phonon energies were 37% too low, largely as they leave out the ions beyond the cell.", "light": "Missed. All 16 energies were too low, by 0.45 eV on average (17%; DD-r²SCAN's missed by 12% and HISS's by 11%) and by up to 1.3 in ZnO, though changes over 0.2 eV within a host all had the right sign. Ten widths in GaN were within 11% on average, but their order was unreliable.", "cross_sections": "Missed badly. 30 of 44 got a value. The 16 that release under three times their relaxation energy were off by a median factor of 10, and by up to 10⁵. The other 14 were off by a median factor of about 6,000, and by up to 10¹⁰ or more, nearly all too low, as were all 7 at attractive centres.", "barriers": "Missed. The cross-sections' own had a value for only 11, which missed by 0.02 eV on average, or as much as their size. Of the 16 classical barriers on the curves, 8 were under 0.1 eV, and the rest were 0.12 to 2.3 eV. So a high barrier or a small cross-section here doesn't show that the real capture is slow."}, "known_error": "A random sample, of 69 levels of 25 defects, was repeated in HSE06 in a cell about twice as large, at one k-point. In gaps over 2 eV the levels moved by 0.3% of the gap on average, the relaxation energies by 1.5% of their mean and the barriers by 5% of theirs. In narrower gaps those were 1.3%, 7% and 27%, the last mostly in a few cases. Cross-sections typically moved under twofold, but at worst by over 10⁵ (in Ge). By the later, fuller set of those repeats, about one in nine distances between the minima, and one in seven Huang–Rhys factors, moved by 10% or more. Searching 26 crossings in all coordinates changed their barriers by about 20% of their mean, and lowered 5 by over 0.1 eV. In a small cell, VASP's HSE06 repeated 172 sums of the two relaxation energies to 0.3% of their mean in the wider gaps, and to 0.5% in the narrower. In one more it ended in another electronic state, and was 55% higher. A barrier that rests on an extended curve is rough. Searching 61 defects again, with three times the random moves, found a lower state at 7 of their 183 stable charges (4%).", "definitions": "Q is the mass-weighted distance along the straight line from the higher charge's minimum (x = 0) to the lower's (x = 1). A charge's relaxation energy is its energy at the other's structure above its own minimum. Its phonon energy is from the cell's curvature along Q about that minimum, and its Huang–Rhys factor counts the phonons in its relaxation. A barrier on the curves is the least classical energy at which the two states meet, with the carrier at its band's edge. Tunnelling or a crossing off the line can make a real activation energy far lower, and a repulsive centre's field adds to it. Marcus's is (released − λ)²/4λ, for the mean relaxation energy λ, where the two are within twofold. A capture is inverted if it releases more than the final charge's relaxation energy. Light's energies are vertical ones, between the level and that band's edge. They're given where they lie in the gap and both charges keep the carrier on the defect, and don't show that it glows. A width is at half height, for a Gaussian. It takes one vibration along the line for all those in the cell, and so is narrower than they would give wherever soft and stiff ones both take part. A cross-section is for direct capture by many phonons alone, into one final structure, and is the coefficient over √(3kT/m), with the density-of-states mass. It leaves out capture through excited or hydrogen-like states, other vibrations, Auger capture and light, so a real one can be far larger. The carrier is taken to be in its band, though many oxides trap holes by themselves. A host's atom between the sites, with an empty site beside it, has sometimes just swung aside by about 1 Å, with its bonds whole. A small v is a vacancy.", "band_gap_eV": {"HSE06": 5.3, "DD-r²SCAN": 5.59, "HISS": 6.02, "r²SCAN": 4.36}, "level_above_valence_band_eV": {"HSE06": 1.09, "DD-r²SCAN": 1.1, "HISS": 1.3, "r²SCAN": 0.58}, "distance_between_the_minima_u½Å": {"HSE06": 0.34, "DD-r²SCAN": 0.34, "HISS": 0.33, "r²SCAN": 0.33}, "longest_move_of_an_atom_Å": {"HSE06": 0.03, "DD-r²SCAN": 0.03, "HISS": 0.03, "r²SCAN": 0.03}, "states": [{"charge": 1, "net_spin_μB": 0, "structure_in_HSE06": "One H lies between the sites, with 1 C at 1.01 Å. One C lies 0.69 Å from a 4-fold site of C, with 1 H at 1.01 Å and 3 C at 1.30 to 1.45 Å. Those two atoms are 1.01 Å apart. Of the host's other atoms, these have drawn apart: C–C from 1.54 to 2.20 Å and C–C from 1.54 to 2.20 Å.", "relaxation_energy_eV": {"HSE06": 0.11, "DD-r²SCAN": 0.11, "HISS": 0.11, "r²SCAN": 0.11}, "phonon_energy_meV": {"HSE06": 88, "DD-r²SCAN": 90, "HISS": 90, "r²SCAN": 89}, "Huang_Rhys_factor": {"HSE06": 1.2, "DD-r²SCAN": 1.2, "HISS": 1.2, "r²SCAN": 1.2}}, {"charge": 0, "net_spin_μB": 1, "structure_in_HSE06": "One H lies between the sites, with 1 C at 1.01 Å. One C lies 0.68 Å from a 4-fold site of C, with 1 H at 1.01 Å and 3 C at 1.32 to 1.44 Å. Those two atoms are 1.01 Å apart. Of the host's other atoms, these have drawn apart: C–C from 1.54 to 2.23 Å and C–C from 1.54 to 2.23 Å.", "relaxation_energy_eV": {"HSE06": 0.11, "DD-r²SCAN": 0.12, "HISS": 0.11, "r²SCAN": 0.11}, "phonon_energy_meV": {"HSE06": 91, "DD-r²SCAN": 92, "HISS": 93, "r²SCAN": 91}, "Huang_Rhys_factor": {"HSE06": 1.2, "DD-r²SCAN": 1.3, "HISS": 1.2, "r²SCAN": 1.2}}], "electron_capture": {"reaction": "C_i–H_i(+1) + e⁻ → C_i–H_i(0)", "centre": "attractive", "energy_released_eV": {"HSE06": 4.2, "DD-r²SCAN": 4.49, "HISS": 4.72, "r²SCAN": 3.77}, "barrier_on_the_curves_eV": {"HSE06": "over 2.5", "DD-r²SCAN": "over 2.5", "HISS": "over 2.5", "r²SCAN": "over 2.5"}, "Marcus's_barrier_eV": {"HSE06": "over 2.5", "DD-r²SCAN": "over 2.5", "HISS": "over 2.5", "r²SCAN": "over 2.5"}, "emitted_light_eV": {"HSE06": 4.09, "DD-r²SCAN": 4.37, "HISS": 4.6, "r²SCAN": 3.66}, "its_width_at_0_K_eV": {"HSE06": 0.24, "DD-r²SCAN": 0.24, "HISS": 0.24, "r²SCAN": 0.24}, "absorbed_light_that_frees_the_carrier_eV": {"HSE06": 4.31, "DD-r²SCAN": 4.6, "HISS": 4.83, "r²SCAN": 3.88}, "doubts_on_the_cross_section": "In HSE06 the capture releases over three times its relaxation energy, where one vibration gives far too little, and other routes usually take over. An attractive centre often captures much faster through its hydrogen-like states.", "direct_multiphonon_cross_section_at_300_K_cm²": {"HSE06": "under 1e-24", "DD-r²SCAN": "under 1e-24", "HISS": "under 1e-24", "r²SCAN": "under 1e-24"}, "in_HSE06": {"coupling_eV_per_u½Å": 0.013, "coupling_taken_at": "C_i–H_i(0)", "Sommerfeld_factor_at_300_K": 17.0}}, "hole_capture": {"reaction": "C_i–H_i(0) + h⁺ → C_i–H_i(+1)", "centre": "neutral", "energy_released_eV": {"HSE06": 1.09, "DD-r²SCAN": 1.1, "HISS": 1.3, "r²SCAN": 0.58}, "barrier_on_the_curves_eV": {"HSE06": "over 2.5", "DD-r²SCAN": "over 2.5", "HISS": "over 2.5"}, "Marcus's_barrier_eV": {"HSE06": 2.23, "DD-r²SCAN": 2.14, "HISS": "over 2.5", "r²SCAN": 0.52}, "emitted_light_eV": {"HSE06": 0.99, "DD-r²SCAN": 0.99, "HISS": 1.19, "r²SCAN": 0.48}, "its_width_at_0_K_eV": {"HSE06": 0.23, "DD-r²SCAN": 0.23, "HISS": 0.23, "r²SCAN": 0.23}, "absorbed_light_that_frees_the_carrier_eV": {"HSE06": 1.21, "DD-r²SCAN": 1.21, "HISS": 1.42, "r²SCAN": 0.7}, "doubts_on_the_cross_section": "In HSE06 the capture releases over three times its relaxation energy, where one vibration gives far too little, and other routes usually take over.", "direct_multiphonon_cross_section_at_300_K_cm²": {"HSE06": 3.2e-23, "DD-r²SCAN": 5.6e-23, "HISS": "under 1e-24", "r²SCAN": 2.6e-18}, "in_HSE06": {"coupling_eV_per_u½Å": 0.021, "coupling_taken_at": "C_i–H_i(+1)", "Sommerfeld_factor_at_300_K": 1.0, "coefficient_at_300_K_cm³_per_s": 4.8e-16, "cross_section_cm²": {"150 K": 3.5e-23, "450 K": 4.9e-23}, "its_activation_energy_near_300_K_eV": 0.01}}, "agreement_between_methods": {"the_level_lies": {"in the gap's lower half": "HSE06, DD-r²SCAN, HISS and r²SCAN"}, "the_lower_barrier_on_the_curves_is": {"neither, within 0.05 eV or both too high": "HSE06, DD-r²SCAN and HISS", "the hole's": "r²SCAN"}, "the_electron's_capture_is": {"inverted": "HSE06, DD-r²SCAN, HISS and r²SCAN"}, "the_hole's_capture_is": {"inverted": "HSE06, DD-r²SCAN, HISS and r²SCAN"}, "range_of_λ_among_the_hybrids_as_percent_of_its_mean": 4}, "atoms_in_HSE06": {"orbital_that_takes_the_carrier": "By Löwdin's projections at x = 0.5 and one k-point, which can make like atoms differ, it has 63% on C2 (mostly p), and 3% on the half of the atoms that is furthest from the defect.", "bonds_and_near_distances_that_change_most_Å_from_+1_to_0": ["C15–C12 1.528 → 1.506", "C16–C12 1.528 → 1.506", "C13–C10 1.503 → 1.487", "C14–C10 1.503 → 1.487", "C4–C6 1.532 → 1.518", "C3–C7 1.532 → 1.518"], "columns": "atom | place at x = 0, in Å from the defect's middle | move to x = 1, in Å | moments at x = 0 and 1, in μB", "nearest_atoms": ["H1 | -0.36 0.04 -0.36 | 0.01 -0.01 0.01 | 0.00 0.00", "C1 | 0.36 -0.04 0.36 | 0.01 -0.01 0.01 | 0.00 0.05", "C2 | 0.48 -1.33 0.48 | 0.00 -0.02 0.00 | 0.00 0.48", "C3 | -0.45 0.40 1.48 | 0.01 0.02 -0.02 | 0.00 0.04", "C4 | 1.48 0.40 -0.45 | -0.02 0.02 0.01 | 0.00 0.04", "C5 | -1.29 -0.76 -1.29 | 0.01 -0.01 0.01 | 0.00 0.00", "C6 | 0.53 1.18 -1.36 | 0.00 0.01 0.00 | 0.00 0.01", "C7 | -1.36 1.18 0.53 | 0.00 0.01 0.00 | 0.00 0.01", "C8 | -0.38 0.19 -2.19 | 0.00 0.00 0.01 | 0.00 0.00", "C9 | -2.19 0.19 -0.38 | 0.01 0.00 0.00 | 0.00 0.00", "C10 | -0.45 -1.85 -0.45 | 0.00 -0.01 0.00 | 0.00 0.04", "C11 | -0.41 2.03 -0.41 | 0.00 0.00 0.00 | 0.00 0.00", "C12 | 1.42 -1.77 1.42 | 0.00 -0.03 0.00 | 0.00 0.04", "C13 | -1.35 -2.60 0.50 | 0.00 0.00 -0.02 | 0.00 0.03", "C14 | 0.50 -2.60 -1.35 | -0.02 0.00 0.00 | 0.00 0.03", "C15 | 0.48 -2.57 2.31 | 0.02 0.00 0.00 | 0.00 0.03", "C16 | 2.31 -2.57 0.48 | 0.00 0.00 0.02 | 0.00 0.03"]}, "curves_in_HSE06": {"columns": "x | Q in u½Å | the cell's energy in eV above its own minimum, of C_i–H_i(+1) | of C_i–H_i(0). Brackets mark a point that the curve leaves out, as one charge's electrons are changing their state there or before it, and a dash one that wasn't obtained.", "points": ["-5.00 | -1.69 | 2.596 | 3.891", "-3.66 | -1.23 | 1.397 | 2.364", "-2.38 | -0.80 | 0.598 | 1.259", "-1.15 | -0.39 | 0.139 | 0.510", "0.00 | 0.00 | 0.000 | 0.112", "0.50 | 0.17 | 0.027 | 0.028", "1.00 | 0.34 | 0.107 | 0.000", "2.12 | 0.71 | 0.481 | 0.141", "3.30 | 1.11 | 1.173 | 0.602", "4.50 | 1.52 | 2.189 | 1.403", "5.76 | 1.94 | 3.591 | 2.603"]}, "host_crystal": {"primitive_cell_Å": ["0.0000 1.7799 -1.7799", "-1.7799 -1.7799 0.0000", "0.0000 1.7799 1.7799"], "supercell_matrix": [[-3, 0, 3], [-3, 0, -3], [-3, -6, -3]], "nearest_image_Å": 10.7, "means_over_directions_in_r²SCAN": {"optical_permittivity": 5.78, "static_permittivity": 5.78}, "masses_of_one_band_and_valley_in_HSE06": {"electron": {"density_of_states": 0.48, "harmonic_mean": 0.37}, "hole": {"density_of_states": 0.61, "harmonic_mean": 0.33}}}, "run_times": ["HSE06 relaxation and search for lower electronic states in our DFT code, 3 runs (218 atoms): 29 to 32 s each on one H100.", "HSE06 in our DFT code: both charges' relaxations, the points of both curves, and the searches for lower electronic states (218 atoms): 183 s on one H100.", "HSE06 relaxation of the perfect supercell, and band edges in the primitive cell, in our DFT code (216 atoms): 11 s on one H200.", "HSE06 electron–phonon couplings with the band edges in our DFT code (218 atoms): 149 s on one H100.", "DD-r²SCAN in our DFT code: both charges' relaxations, the points of both curves, and the searches for lower electronic states (218 atoms): 231 s on one H100.", "DD-r²SCAN relaxation of the perfect supercell, and band edges in the primitive cell, in our DFT code (216 atoms): 16 s on one H200.", "HISS in our DFT code: both charges' relaxations, the points of both curves, and the searches for lower electronic states (218 atoms): 234 s on one H100.", "HISS relaxation of the perfect supercell, and band edges in the primitive cell, in our DFT code (216 atoms): 32 s on one H200.", "r²SCAN in our DFT code: both charges' relaxations, the points of both curves, and the searches for lower electronic states (218 atoms): 995 s on 32 vCPUs (AMD EPYC 9755).", "r²SCAN relaxation of the perfect supercell, and band edges in the primitive cell, in our DFT code (216 atoms): 22 s on 32 vCPUs (AMD EPYC)."]}